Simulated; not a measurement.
{"material": "amorphous SiO₂/largely crystalline HfO₂ with an oxide layer of Sn, at 3.6×10¹⁴ cations/cm²", "family": "thinner and thicker dipole layers between amorphous silica and largely crystalline hafnia", "design": {"dopant": "Sn", "codopant": null, "share": 50, "cations": 4}, "added_cations_1e14_per_cm2": {"Sn": 3.63}, "method": "Learned potentials made this structure. NEP89 quenched the two films, and PET-MAD relaxed them, and then, with every mass set to 25 u, melted the middle of the stack at 5000 K, held it at 3200 K for 4.5 ps, cooled it to 1400 K in 9 ps and then to 100 K, and relaxed it. r²SCAN at 500 eV (PAW, Γ point, dipole correction) then relaxed it for up to 12 steps, towards 0.12 eV/Å. Atoms tagged 0 stayed where the potentials put them, and those tagged 2 moved as one body. The undoped stacks' and crystalline oxides' values were calculated beforehand in the DFT code, with the same PAW files. A threshold shift is the vacuum step of a blank, which is the same stack with a layer of HfO₂, less this stack's. The blank's layer has as many cations as this one. What HSE06 adds to the blank is taken from a blank with eight. No cell was tested for whether bonds still join the silica to the hafnia.", "check_against_measurements": "At this dose the method failed its check. With La, Al and Y, mean shifts from the blank were 0.165 V off, where predicting no shift gives 0.166, though the three came out in the measured order. From the stack with no layer, which wasn't the check's zero, they were 0.05 V off. The measured values were interpolated or scaled from other doses, and the other elements and quantities are unchecked at this one. No measured shift was compared for Sn.", "limits": "There is no silicon channel, gate metal or fixed charge, and the layer was put at the interface by hand. The potentials have no explicit long-range electrostatics. PET-MAD's energies favour large dipoles more than r²SCAN's do, so it probably exaggerates differences between layers. The slab's free faces can set its gap. The melt's height is fixed by an assumed volume for each oxide, which the added thickness mostly repeats.", "note": "This is one small glass. Its step scatters from glass to glass by 0.6 to 1.2 V, depending on the layer, so only the mean of many is a prediction. A state's shares are as the DFT code divides it among the atoms, and another division would give other shares.", "zero_of_the_shifts": "The blank only adds HfO₂ to HfO₂, which should shift nothing, yet its vacuum step lies 0.21 ± 0.05 V from that of the stack with no layer, for an unknown cause. So the zero of these shifts is unsure by about that much, and those from the blank were mostly more negative than the measured ones. This layer's mean shift is negative from the blank and positive from the stack with no layer, so the calculation doesn't show which way it moves a threshold.", "threshold_shift_of_all_cells_V": {"mean": -0.082, "standard_error": 0.066, "cells": 118, "mean_from_the_stack_with_no_layer": 0.111}, "r2SCAN": {"vacuum_step_hafnia_less_silica_eV": -0.802, "slab_gap_eV": 2.653, "highest_filled_state_shares": {"O": 0.93, "Si": 0.0, "Hf": 0.05, "Sn": 0.02}, "lowest_empty_state_shares": {"O": 0.62, "Si": 0.01, "Hf": 0.05, "Sn": 0.32}, "threshold_shift_V": -0.421, "largest_force_left_eV_per_angstrom": 0.109, "dopants": {"Sn": {"effective_coordination_number": 4.64, "oxygen_bond_angstrom": 2.088, "share_of_its_oxygens_on_Si": 0.33, "share_of_its_oxygens_on_Hf": 0.53}}, "Si_O_Si_bridges": 46, "oxygens_on_one_Si": 4, "O_O_bonds": 1}, "structure_from_the_learned_potentials": {"cell_angstrom": [10.5, 10.5, 28.0], "elements": "O O Si O Si O Si O O O O Si O Si O O Si O O O O O O Si O O O O Si O O O Si Si Si O O Si O O Si O Si O O Si Si O O Si O Si Si O Si Si O O O O O O O O O O O Si O O Si Si Hf O O Hf O Hf Hf O O O O O O Hf O Hf O O O O O Hf Hf O Hf Hf O O Hf Hf O O Hf Hf Hf O O Hf O Hf O O O O O O Hf Hf O O O Hf O Hf O O O O O O O O O O O O Hf O O O Hf Hf O O Sn Sn O Sn O O O O Sn O", "tags": "111000110001001010101111110011110111101001001100010100001011100110110101222222112212222211212222122111211211212111222212121211211121111121121121111111111111", "positions_angstrom": [[7.033, 2.814, 10.335], [1.864, 6.282, 11.976], [0.647, 6.332, 10.911], [10.055, 2.446, 8.994], [4.059, 4.326, 6.044], [10.076, 6.903, 7.835], [3.344, 6.502, 11.32], [8.509, 2.092, 12.23], [9.13, 8.247, 5.957], [6.52, 6.773, 7.798], [8.006, 0.011, 5.889], [4.841, 9.116, 10.891], [5.602, 4.932, 5.978], [1.937, 6.441, 5.736], [1.159, 7.409, 9.792], [5.473, 0.71, 6.626], [5.974, 5.461, 11.861], [7.048, 4.171, 8.03], [8.324, 5.15, 10.16], [9.766, 10.467, 7.742], [8.995, 0.42, 10.236], [5.553, 8.103, 9.842], [4.521, 0.03, 10.056], [3.546, 1.232, 9.496], [3.312, 5.475, 10.012], [0.267, 4.936, 10.216], [3.003, 5.303, 5.198], [2.064, 6.485, 7.361], [9.242, 0.654, 11.814], [4.089, 2.803, 9.731], [1.816, 3.493, 8.913], [4.529, 5.955, 12.316], [3.913, 1.186, 6.47], [8.346, 6.607, 10.906], [7.086, 4.261, 9.622], [4.44, 2.895, 14.237], [0.252, 1.693, 14.653], [9.46, 9.825, 6.252], [5.835, 5.061, 10.289], [7.665, 1.368, 8.083], [1.809, 9.397, 5.993], [8.095, 7.741, 9.784], [6.841, 5.403, 6.975], [6.835, 9.361, 8.002], [8.479, 10.079, 12.749], [0.568, 3.388, 9.887], [6.793, 7.977, 8.857], [0.389, 10.054, 5.468], [3.007, 0.001, 5.761], [4.367, 1.525, 13.463], [3.948, 2.685, 5.752], [3.283, 4.129, 9.075], [1.074, 7.456, 8.196], [0.328, 6.162, 5.431], [9.141, 1.09, 8.758], [9.542, 6.713, 6.309], [2.932, 1.343, 12.701], [3.537, 4.511, 7.524], [4.837, 0.27, 14.393], [4.912, 5.245, 15.348], [9.777, 6.862, 11.601], [3.166, 1.264, 7.916], [1.465, 8.93, 7.556], [0.959, 2.826, 11.375], [3.546, 8.126, 11.194], [2.218, 7.992, 5.231], [0.333, 0.501, 12.165], [6.983, 2.607, 11.938], [8.254, 5.712, 6.196], [2.157, 0.886, 10.266], [6.946, 0.243, 7.132], [1.63, 1.379, 11.71], [9.786, 8.798, 22.365], [2.783, 2.3, 20.796], [8.032, 4.704, 22.792], [8.035, 0.89, 21.276], [9.781, 2.303, 20.793], [4.534, 0.89, 21.28], [4.446, 5.18, 17.268], [8.014, 1.12, 19.149], [2.783, 7.548, 20.78], [1.034, 9.942, 22.797], [8.027, 8.89, 18.796], [8.038, 9.947, 22.798], [9.785, 5.021, 20.977], [6.285, 8.799, 22.369], [6.283, 10.275, 20.987], [1.036, 6.136, 21.26], [7.277, 2.011, 14.583], [9.152, 1.416, 16.982], [4.531, 9.946, 22.802], [1.034, 8.916, 18.827], [9.79, 7.549, 20.777], [2.785, 3.554, 22.378], [6.284, 3.557, 22.373], [8.032, 2.261, 22.749], [2.806, 2.591, 18.637], [9.783, 3.555, 22.375], [9.786, 10.275, 20.981], [2.695, 6.426, 17.157], [4.497, 10.362, 17.529], [8.05, 5.173, 17.397], [4.536, 2.259, 22.753], [4.545, 3.671, 18.801], [6.245, 7.746, 18.664], [1.035, 0.889, 21.275], [9.73, 2.5, 18.68], [1.027, 6.4, 19.145], [1.034, 7.5, 22.735], [9.783, 7.8, 18.629], [1.035, 4.698, 22.793], [1.067, 5.116, 17.565], [8.087, 4.434, 15.278], [6.106, 9.111, 17.13], [6.284, 5.022, 20.972], [8.037, 7.506, 22.731], [6.28, 2.301, 20.793], [2.786, 5.019, 20.979], [2.783, 7.793, 18.645], [8.035, 6.139, 21.258], [9.998, 3.795, 16.937], [4.536, 4.703, 22.794], [8.102, 6.404, 19.133], [2.784, 8.797, 22.368], [0.875, 1.112, 18.955], [7.835, 10.292, 17.341], [1.03, 2.256, 22.75], [4.516, 6.428, 19.058], [5.786, 1.566, 12.391], [4.471, 8.956, 18.987], [6.286, 7.552, 20.779], [6.543, 4.071, 12.638], [8.061, 3.703, 18.801], [6.191, 1.095, 17.208], [9.823, 9.267, 16.998], [6.289, 3.765, 17.014], [4.538, 7.505, 22.731], [2.7, 3.956, 17.102], [6.267, 2.5, 18.66], [2.784, 10.273, 20.984], [9.81, 6.358, 17.167], [4.52, 1.152, 19.15], [4.535, 6.138, 21.258], [1.165, 10.367, 17.338], [6.398, 6.325, 17.256], [7.163, 6.553, 12.033], [6.687, 10.386, 13.695], [6.109, 3.744, 14.958], [0.996, 3.669, 18.987], [9.748, 9.049, 14.685], [7.846, 9.82, 15.241], [2.822, 1.181, 17.19], [5.75, 9.37, 12.188], [2.8, 9.195, 17.04], [9.087, 2.639, 15.389], [0.375, 0.394, 15.3]]}, "structure_after_r2SCAN": {"cell_angstrom": [10.5, 10.5, 28.0], "elements": "O O Si O Si O Si O O O O Si O Si O O Si O O O O O O Si O O O O Si O O O Si Si Si O O Si O O Si O Si O O Si Si O O Si O Si Si O Si Si O O O O O O O O O O O Si O O Si Si Hf O O Hf O Hf Hf O O O O O O Hf O Hf O O O O O Hf Hf O Hf Hf O O Hf Hf O O Hf Hf Hf O O Hf O Hf O O O O O O Hf Hf O O O Hf O Hf O O O O O O O O O O O O Hf O O O Hf Hf O O Sn Sn O Sn O O O O Sn O", "tags": "111000110001001010101111110011110111101001001100010100001011100110110101222222112212222211212222122111211211212111222212121211211121111121121121111111111111", "positions_angstrom": [[6.83, 2.78, 10.292], [1.772, 6.254, 11.966], [0.564, 6.352, 10.9], [10.055, 2.446, 8.994], [4.059, 4.326, 6.044], [10.076, 6.903, 7.835], [3.244, 6.474, 11.303], [8.23, 2.06, 12.24], [9.13, 8.247, 5.957], [6.52, 6.773, 7.798], [8.006, 0.011, 5.889], [4.722, 9.072, 10.829], [5.602, 4.932, 5.978], [1.937, 6.441, 5.736], [1.09, 7.439, 9.796], [5.473, 0.71, 6.626], [5.855, 5.429, 11.835], [7.048, 4.171, 8.03], [8.242, 5.059, 10.236], [9.766, 10.467, 7.742], [8.867, 0.436, 10.229], [5.498, 8.119, 9.776], [4.349, 0.003, 10.068], [3.406, 1.215, 9.507], [3.223, 5.465, 9.992], [0.196, 4.983, 10.15], [3.003, 5.303, 5.198], [2.064, 6.485, 7.361], [9.009, 0.642, 11.833], [3.934, 2.785, 9.789], [1.738, 3.543, 8.84], [4.424, 5.945, 12.302], [3.913, 1.186, 6.47], [8.263, 6.536, 10.944], [6.994, 4.234, 9.624], [4.036, 2.825, 14.044], [-0.315, 1.496, 14.7], [9.46, 9.825, 6.252], [5.752, 5.088, 10.241], [7.665, 1.368, 8.083], [1.809, 9.397, 5.993], [8.05, 7.676, 9.816], [6.841, 5.403, 6.975], [6.835, 9.361, 8.002], [8.24, 10.076, 12.781], [0.517, 3.438, 9.85], [6.793, 7.977, 8.857], [0.389, 10.054, 5.468], [3.007, 0.001, 5.761], [4.079, 1.43, 13.313], [3.948, 2.685, 5.752], [3.215, 4.121, 9.064], [1.074, 7.456, 8.196], [0.328, 6.162, 5.431], [9.141, 1.09, 8.758], [9.542, 6.713, 6.309], [2.676, 1.198, 12.565], [3.537, 4.511, 7.524], [4.493, 0.179, 14.24], [4.283, 5.067, 15.367], [9.693, 6.82, 11.626], [3.166, 1.264, 7.916], [1.465, 8.93, 7.556], [0.866, 2.855, 11.333], [3.441, 8.078, 11.11], [2.218, 7.992, 5.231], [0.106, 0.532, 12.128], [6.711, 2.559, 11.892], [8.254, 5.712, 6.196], [1.943, 0.878, 10.143], [6.946, 0.243, 7.132], [1.4, 1.341, 11.598], [9.094, 8.599, 22.374], [2.09, 2.102, 20.805], [7.339, 4.506, 22.8], [7.343, 0.692, 21.285], [9.088, 2.104, 20.802], [3.841, 0.692, 21.288], [3.761, 4.983, 17.266], [7.335, 0.92, 19.147], [2.091, 7.35, 20.789], [0.342, 9.744, 22.806], [7.361, 8.698, 18.801], [7.345, 9.748, 22.806], [9.092, 4.822, 20.986], [5.593, 8.6, 22.378], [5.591, 10.076, 20.996], [0.344, 5.937, 21.268], [6.809, 1.838, 14.543], [8.5, 1.225, 16.996], [3.839, 9.747, 22.811], [0.368, 8.73, 18.859], [9.097, 7.35, 20.786], [2.093, 3.355, 22.387], [5.592, 3.358, 22.382], [7.34, 2.062, 22.758], [2.133, 2.401, 18.65], [9.09, 3.356, 22.384], [9.094, 10.076, 20.99], [2.028, 6.226, 17.166], [3.834, 10.156, 17.562], [7.38, 4.987, 17.434], [3.843, 2.06, 22.762], [3.892, 3.477, 18.771], [5.574, 7.55, 18.676], [0.342, 0.691, 21.284], [9.06, 2.308, 18.708], [0.353, 6.214, 19.148], [0.342, 7.301, 22.744], [9.118, 7.608, 18.649], [0.342, 4.5, 22.802], [0.402, 4.925, 17.578], [7.503, 4.277, 15.288], [5.449, 8.915, 17.137], [5.592, 4.823, 20.98], [7.345, 7.308, 22.74], [5.587, 2.102, 20.802], [2.094, 4.82, 20.988], [2.112, 7.593, 18.661], [7.343, 5.94, 21.266], [9.351, 3.597, 16.962], [3.844, 4.504, 22.802], [7.421, 6.214, 19.141], [2.092, 8.598, 22.376], [0.205, 0.931, 18.974], [7.174, 10.095, 17.353], [0.338, 2.057, 22.759], [3.832, 6.231, 19.058], [5.498, 1.518, 12.271], [3.806, 8.759, 19.01], [5.594, 7.353, 20.788], [6.288, 4.009, 12.6], [7.398, 3.511, 18.827], [5.525, 0.898, 17.205], [9.18, 9.058, 17.02], [5.679, 3.55, 16.996], [3.846, 7.307, 22.74], [2.022, 3.749, 17.106], [5.605, 2.296, 18.662], [2.092, 10.075, 20.993], [9.134, 6.164, 17.186], [3.853, 0.967, 19.159], [3.842, 5.939, 21.267], [0.514, 10.175, 17.384], [5.722, 6.122, 17.279], [7.068, 6.486, 12.056], [6.38, 10.342, 13.658], [5.572, 3.645, 14.954], [0.323, 3.493, 19.008], [9.213, 8.839, 14.763], [7.306, 9.593, 15.239], [2.157, 0.982, 17.22], [5.612, 9.281, 12.137], [2.137, 8.993, 17.066], [8.532, 2.469, 15.419], [-0.196, 0.19, 15.338]]}, "run_times": ["melt and quench of 2 cells with the learned potential PET-MAD, 64 runs (156 atoms): 2,024 to 5,084 s each on 4 vCPUs (AMD EPYC, Intel Xeon).", "r²SCAN relaxation, 128 runs (156 atoms): 91 to 918 s each on 16 vCPUs (AMD EPYC, Intel Xeon).", "HSE06 single point, 4 runs (156 atoms): 401 to 711 s each on 16 vCPUs (AMD EPYC, Intel Xeon)."]}